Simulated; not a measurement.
{"formula": "Ta4Rh5Sb5", "space_group": "I-4", "property": "relaxed structure and formation energy", "method": {"name": "r²SCAN", "program": "dft", "known_error": "On compounds other than oxides and halides in our tests, it missed measured formation enthalpies by 0.06 eV per atom and volumes by 1.6% on average. Its competing phases and elements may have used one too. Put on one zero, their energies agreed within 0.13 meV per atom in nine of ten, but about one magnetic run in fifty ended in another state."}, "notes": ["A learned potential took the relaxation's first steps, and DFT finished it. No distortion of lower symmetry was looked for, except any that an order of spins or orbitals brings, so the crystal may be unstable against one.", "The values with spin–orbit coupling rest on a further run, with no atom moved. All the others leave it out.", "The hull is built from a list of measured and predicted phases of these elements, in the same method. Most of those were relaxed by a learned potential and then loosely by DFT, which in a few left the potential's cell as it was.", "In our tests the cohesive energies of 22 transition metals missed by 0.4 eV per atom on average, and a compound carries its elements' errors in proportion.", "A label such as Rh1 counts that element's sites, in the structure's order.", "The formation energy is relative to bcc Ta, fcc Rh and rhombohedral Sb.", "Our list of phases has no other structure of this formula, so none was compared."], "caution": "Some of these results are doubtful; see the notes after them.", "values": {"formation_energy_eV_per_atom": -0.575, "energy_above_hull_meV_per_atom": 0, "cohesive_energy_eV_per_atom": 5.7, "band_gap_eV": 1.17, "gap_is_direct": false, "least_direct_gap_eV": 1.54, "density_g_per_cm3": 10.61, "volume_Å3_per_atom": 20.64, "magnetic_order": "none", "formation_energy_with_spin_orbit_eV_per_atom": -0.57, "band_gap_with_spin_orbit_eV": 1.14, "least_direct_gap_with_spin_orbit_eV": 1.44, "dimensions_of_bonding": 3, "is_polar": false, "nearest_neighbours_Å": {"Ta–Rh": 2.57, "Rh–Sb": 2.6}, "neighbours": {"Ta": "4 Rh at 2.57 to 2.66 Å and 6 Sb at 3.02 to 3.21 Å", "Rh1": "4 Ta at 2.66 Å and 4 Sb at 2.71 Å", "Rh2": "3 Ta (1 at 2.57, 1 at 2.60 and 1 at 2.61 Å) and 4 Sb at 2.60 to 2.71 Å", "Sb1": "4 Rh at 2.71 Å and 4 Ta at 3.06 Å", "Sb2": "4 Rh at 2.60 to 2.71 Å and 5 Ta at 3.02 to 3.21 Å"}, "lowest_mixture_of_other_formulas": [{"formula": "RhSb2", "space_group": "P2_1/c", "share_of_atoms": 0.536, "formation_energy_eV_per_atom": -0.505, "structure_is_from": "the Materials Project"}, {"formula": "Ta3Rh", "space_group": "Pm-3n", "share_of_atoms": 0.314, "formation_energy_eV_per_atom": -0.364, "structure_is_by_analogy": true}, {"formula": "TaRh2", "space_group": "I4_1/amd", "share_of_atoms": 0.15, "formation_energy_eV_per_atom": -0.633, "structure_is_from": "our own calculations"}], "energy_above_that_mixture_meV_per_atom": -95}, "structure": {"cell": {"a": 9.673, "c": 6.176}, "sites": [["Ta", "8g", 0.0981, 0.1995, 0.2538], ["Rh", "2a", 0, 0, 0], ["Rh", "8g", 0.1082, 0.7142, 0.4778], ["Sb", "2c", 0, 0.5, 0.25], ["Sb", "8g", 0.0898, 0.2154, 0.7573]], "relaxed_in": "r²SCAN", "before_relaxation": {"source": "a calculated one from the Open Quantum Materials Database", "space_group": "I-4", "cell": {"a": 9.729, "c": 6.203}, "sites": [["Ta", "8g", 0.0981, 0.1993, 0.2538], ["Rh", "2a", 0, 0, 0], ["Rh", "8g", 0.108, 0.714, 0.4776], ["Sb", "2c", 0, 0.5, 0.25], ["Sb", "8g", 0.0898, 0.2158, 0.7574]]}}, "notes_on_the_results": {"notes": ["The relaxed crystal is itself among the listed phases, one from OQMD.", "No moments survive from a start with parallel spins.", "The band gap is indirect, from the zone-boundary point k = (0.5, 0, 0.5) to the zone-boundary point k = (0.5, 0.5, 0). The least direct gap lies at a point near k = (0.41, 0.57, 0). Here k is in the reciprocal axes of the conventional cell.", "Without spin–orbit coupling, a narrow gap in r²SCAN of a compound of Sb, Te, Hg or Tl can be too wide as well as too narrow."]}, "run_times": {"relaxation_and_ground_state": ["The learned potential PET-MAD, first guess at the structure, which DFT may not use (14 atoms): 12 s on 4 vCPUs (Intel Xeon).", "r²SCAN single point, 3 runs (14 atoms): from 11 s (24 k-points) to 31 s (160 k-points) on 4 vCPUs (AMD EPYC), summing to 66 s.", "r²SCAN relaxation (14 atoms, 32 k-points, 6 steps): 24 s on 4 vCPUs (AMD EPYC).", "r²SCAN single point with band energies, 3 runs (14 atoms, 32 k-points): from 22 s (bands at 20 k-points) to 38 s (bands at 46 k-points) on 4 vCPUs (AMD EPYC), summing to 96 s.", "r²SCAN+SOC single point with band energies (14 atoms, 24 k-points, bands at 10 k-points): 27 s on 16 vCPUs (AMD EPYC).", "Together these used 20 vCPU-minutes."]}}